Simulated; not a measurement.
{"formula": "BaTb2S4", "space_group": "Pnma", "property": "point defect", "of": {"defect": "Zr on Tb's site", "site": ["Tb", "4c", 0.0781, 0.25, 0.8979]}, "method": {"name": "HSE06 supercell at one k-point, with the atoms held where r²SCAN+rVV10 left them after a search in PBEsol, and corrected for its size", "program": "VASP 6.6.1, with our DFT code for the band gap and the permittivities, and pydefect 0.10.1 for the correction"}, "notes": ["Charges from +1 to −1 were calculated, in a supercell of 84 atoms whose images lie 12.1 Å apart. There, at one mean-value k-point, away from Γ, VASP relaxed twelve defect structures with PBEsol, and then, with r²SCAN+rVV10, the best at each charge that the defect held. A relaxation stops, often at its first step in the second functional, once it is predicted to gain under 4 meV more in the first or 8 meV in the second, and that gain is counted. One that runs out of steps may have up to 50 meV left. The size correction (after Kumagai and Oba) uses a static permittivity of 13.7 to 15.5 by axis. Of two sites it is on the one that is lowest at a charge of +1, by 0.18 eV in PBEsol. Its other charges were started only there, and on another site its levels may differ.", "Only the nearest neighbours are listed, so longer bonds may be left out.", "The remaining notes are on the crystal's structure and ground state.", "Tb is calculated as trivalent, with its 4f electrons held in the core, so their moment and levels are left out. Its PAW file is pslibrary's, regenerated with an added f projector that was set by agreement with VASP.", "The gap in r²SCAN+rVV10 is usually too narrow, but the 4f levels that are left out, above all Pr's and Tb's, can really lie inside a wide gap, and make the real one narrower still."], "caution": "Some of these results are doubtful; see the notes after them.", "structure": {"cell": {"a": 12.22, "b": 4.044, "c": 14.525}, "sites": [["Ba", "4c", 0.2432, 0.25, 0.1614], ["Tb", "4c", 0.0697, 0.25, 0.392], ["Tb", "4c", 0.0781, 0.25, 0.8979], ["S", "4c", 0.0808, 0.25, 0.5781], ["S", "4c", 0.2916, 0.25, 0.8345], ["S", "4c", 0.3737, 0.25, 0.5229], ["S", "4c", 0.4791, 0.25, 0.2827]], "relaxed_in": "r²SCAN+rVV10", "starting_structure": "a calculated one from the Materials Project"}, "values": {"host_band_gap_eV": 2.58, "stable_charges": [1, 0], "further_charges_may_be_stable": true, "transition_levels": [{"charges": "+1/0", "above_valence_band_eV": null, "below_conduction_band_eV": null}]}, "ground_state": {"method": "r²SCAN+rVV10", "program": "our DFT code", "energy_above_hull_meV_per_atom": 0, "magnetic_order_without_4f_moments": "none"}, "notes_on_the_results": {"notes": ["VASP then ran HSE06 on three of the defect's structures and on the perfect cell, with the atoms held. Those are the states that were stable in r²SCAN or might become so, with any other spin that lay lowest in PBEsol but that neither of the two could hold, and the hybrid hasn't tested any other charge. The valence-band top is the perfect cell's highest level, moved by r²SCAN's step from its k-point to the true top, and the gap of 2.6 eV is HSE06's by our DFT code. The 4f electrons of Tb are held in the core, so any band edge, level or trapping that they would bring is left out.", "As the Fermi level rises through the gap, the defect's charge goes from +1 to 0. (+1/0) isn't settled: at a charge of 0, the study in r²SCAN, with self-interaction taken out, traps its electron, and the hybrid binds it less than that study does, and by under 0.6 eV if at all, on a structure from that study. It isn't known whether the defect can turn negative.", "Counting from the valence-band top, the study from r²SCAN+rVV10's energies, in the same gap, has (+1/0) at 2.28 eV. That study's energy at a charge of 0 isn't plain r²SCAN's, whose self-interaction tends to spread a carrier. The trapped electron's energy is taken from its orbital, as calculated in the same structure without that carrier.", "At a charge of +1, it has 6 S at 2.56 to 2.65 Å, where Tb had 6 S at 2.72 to 2.78 Å.", "With self-interaction taken out, the study in r²SCAN traps an electron 0.30 eV from the conduction-band bottom, at a charge of 0. Methods can differ by half an eV or more on such a carrier, even on one structure.", "Where Zr has a partly filled d or f shell, its levels are less sure, since its structures and spins come from semilocal functionals, and a hybrid too can misplace such a shell. At a charge of −1 the extra electrons spread widely from each of the search's usual starting structures that settled in PBEsol, whose conduction band lies too low. So four distorted starting structures were relaxed again at a k-point where that band lies 0.69 eV higher. None gave a settled structure with those electrons localised in the gap. A DX centre isn't ruled out.", "These further numbers aren't settled. A state at a charge of 0 isn't counted, since a carrier is bound less than in r²SCAN with its self-interaction taken out. If it is counted, then by HSE06's own states, at +1 and 0, (+1/0) lies 0.12 eV below the conduction-band bottom.", "No starting structure put a second electron into the first one's distortion, so a state with two may lie lower than any here, which would deepen its level or add one.", "HSE06 often makes so wide a gap too narrow, by a few tenths of an eV or, in the widest, by over 2 eV, so levels may lie further from one edge or both than is given, and one just inside the true gap may be missed."], "on_the_method": {"known_error": "Twenty donors' levels were 0.13 eV from measured ones on average, but the eight deeper than 0.1 eV were 0.3 off and the worst 1.2."}}, "run_times": {"this_property": ["Our DFT code, r²SCAN single point (28 atoms, 12 k-points): 29 s on 4 vCPUs (Intel Xeon).", "Our DFT code, r²SCAN single point (28 atoms, 81 k-points): 12 s on 16 vCPUs (Intel Xeon).", "Our DFT code, r²SCAN single point with band energies (28 atoms, 12 k-points, bands at 45 k-points): 22 s on 16 vCPUs (Intel Xeon).", "Our DFT code, r²SCAN single point with band energies, 2 runs (28 atoms, bands at 4 k-points): 35 s (24 k-points) and 40 s (12 k-points) on 4 vCPUs (Intel Xeon).", "Our DFT code, HSE06 single point (28 atoms, 12 k-points): 2.6 min on 32 vCPUs (Intel Xeon).", "Our DFT code, r²SCAN DFPT Γ-point phonons, permittivity and Born charges with their ground state (28 atoms, 24 k-points, 160-point k-mesh for the field's response in a reduced basis): 34 min on 16 vCPUs (Intel Xeon).", "pydefect, finite-size charge corrections, 19 runs: 2 to 4 s each on 4 vCPUs (AMD EPYC), summing to 53 s.", "Its runs, timed or not, include those on the perfect crystal, and the semilocal search for the defect's structures."]}}